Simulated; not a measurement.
{"formula": "Cs2CuNbTe4", "space_group": "Fddd", "property": "Bader charges", "method": {"name": "r²SCAN+rVV10, with Bader's analysis of the density", "program": "our DFT code", "known_error": "In our tests on over 100 crystals, our DFT code's and VASP's mean charges of an element differed by 0.01 e in the median, and by about 0.3 e at most, in perchlorates, where our DFT code's match a calculation with all the electrons."}, "notes": ["A Bader charge is not an oxidation state: in a salt it's usually smaller, and in an alloy it also counts how the atoms share the space.", "Our own script averages the atoms' charges, and gives any maximum of the density on a bond between two like atoms of a non-metal or metalloid to those atoms.", "The values leave out spin–orbit coupling.", "The remaining notes are on the crystal's structure and ground state.", "r²SCAN+rVV10 puts Cu's and Ag's filled d levels too high, so such a compound's gap is typically 0.6 to 1.1 eV too narrow, and can close."], "structure": {"origin_choice": 2, "cell": {"a": 6.091, "b": 15.302, "c": 26.601}, "sites": [["Cs", "16g", 0.125, 0.125, 0.3059], ["Cu", "8a", 0.125, 0.125, 0.125], ["Nb", "8b", 0.125, 0.125, 0.625], ["Te", "32h", 0.123, 0.277, 0.4315]], "relaxed_in": "r²SCAN+rVV10", "starting_structure": "a calculated one from the Alexandria database"}, "values": {"mean_charges_e": {"Cs": 0.79, "Cu": 0.15, "Nb": 1.33, "Te": -0.76}, "mean_basin_volumes_Å3": {"Cs": 40.2, "Cu": 16.5, "Nb": 17.8, "Te": 48.7}}, "ground_state": {"method": "r²SCAN+rVV10", "program": "our DFT code", "energy_above_hull_meV_per_atom": 5, "magnetic_order": "none"}, "run_times": {"this_property": ["Our DFT code, r²SCAN+rVV10 single point with Bader charges (16 atoms, 80 k-points): 23 s on 16 vCPUs (Intel Xeon)."]}}